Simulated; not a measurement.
{"formula": "MgTe", "space_group": "R-3m", "property": "band gap", "method": {"name": "HSE06, without phonons or spin–orbit coupling, but for the values that name the coupling", "program": "dft", "known_error": "In our tests on 150 semiconductors to which it gave 1 to 4 eV, HSE06 missed the measured gap by 0.3 eV on average, and was up to about 1 eV too narrow in ionic ones."}, "notes": ["HSE06's band edges were sought on its k-mesh, at points where the ground state's bands lie at or near their edges, and where its own levels pointed to a narrower gap. So a place that symmetry doesn't fix is usually taken from those bands, and is only rough.", "The change that spin–orbit coupling makes to the gap is from HSE06 made self-consistent with it.", "In our tests on 16 gaps under 4 eV, HSE06 with the coupling was 0.2 eV narrower than measured on average, and it can be 1 eV narrower in an ionic crystal.", "Coordinates of k are in the reciprocal axes of the conventional cell."], "caution": "The crystal's structure or ground state is in some doubt; see the notes after the results.", "structure": {"cell": {"a": 4.628, "c": 23.667}, "sites": [["Mg", "6c", 0, 0, 0.2113], ["Te", "6c", 0, 0, 0.0892]], "relaxed_in": "r²SCAN+rVV10", "starting_structure": "a calculated one from the Alexandria database"}, "values": {"band_gap_eV": 3.27, "gap_type": "indirect", "valence_top_at": "near k = (0.1, 0.1, 0)", "conduction_bottom_at": "Γ", "least_direct_gap_eV": 3.36, "least_direct_gap_at": "Γ", "band_gap_with_spin_orbit_eV": 3.16, "gap_type_with_spin_orbit": "indirect, but nearly direct", "least_direct_gap_with_spin_orbit_eV": 3.18}, "measured": ["Measured on MgTe (phase not stated): band gap 3.5 eV (approximate value).", "Measured on MgTe (F-43m): band gap 3.6 eV.", "Measured on MgTe (F-43m): band gap 3.5 eV (quoted in the Experimental column of Table 1).", "Measured on MgTe (phase not stated): band gap 3.49 eV.", "Measured on MgTe (zincblende, F-43m): band gap 3.4 eV (direct, low temperature)."], "ground_state": {"method": "r²SCAN+rVV10", "program": "dft", "energy_above_hull_meV_per_atom": 93, "band_gap_eV": 2.96, "band_gap_with_spin_orbit_eV": 2.87, "magnetic_order": "none"}, "notes_on_the_results": {"notes": ["At their nearest, the two edges' k-points lie 0.26 Å⁻¹ apart.", "The remaining notes are on the crystal's structure and ground state.", "The crystal lies 93 meV per atom above another structure of this formula, a measured one (COD 1538744) in space group P6_3mc."]}, "run_times": {"this_property": ["HSE06 single point with band energies, 2 runs (4 atoms): 7 s (36 k-points, bands at 2 k-points) and 11 s (64 k-points, bands at 4 k-points) on 16 vCPUs (AMD EPYC).", "HSE06+SOC single point with band energies (4 atoms, 36 k-points, bands at 2 k-points): 36 s on 16 vCPUs (AMD EPYC).", "Together these used 14 vCPU-minutes."]}}